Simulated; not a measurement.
{"formula": "Na2PdH4", "space_group": "I4/mmm", "property": "lattice thermal conductivity", "of": {"temperature_K": 300}, "method": {"name": "the phonons' Boltzmann equation with three-phonon, four-phonon and isotope scattering, and wave-like tunnelling between branches, on forces from r²SCAN", "program": "The DFT code, phono3py 4.13 and FourPhonon 1.3, with our own scripts for the force constants", "known_error": "In our test of r²SCAN near 300 K on 7 crystals with such strongly damped phonons, it was typically a factor of 1.4 from the measured value, and mostly too low. None of those was a metal or a magnet, or held hydrogen."}, "notes": ["The crystal is taken as perfectly ordered, and any mixing of its elements on one kind of site, as in a solid solution, would usually lower the conductivity, and greatly if their masses differ widely.", "The conductivity is a mean over directions, for the perfect lattice as it is at 0 K, whether or not that survives to this temperature.", "The force constants were fitted to the forces in 98 randomly displaced supercells, with Born charges found by perturbation theory with r²SCAN.", "The strongest bonds set the cubic forces' share, which says little of a loosely held atom.", "The carriers' medians are weighted by the heat that each mode carries, and that of the free path needn't be the product of the other two. These medians follow whichever modes still carry the heat, so more scattering can raise them.", "Branches are counted from the lowest at each wavevector.", "The phonons' mesh has 2,178 wavevectors, and a listed mode's share of the heat is that of all its equivalent wavevectors together. The modes nearest Γ also stand for the longer waves that the mesh misses, so their shares, and those of the lowest frequencies, depend on the mesh.", "Tunnelling between branches is in the conductivity, and is left out of the shares of the heat and of the medians.", "The grains' walls are taken to scatter every phonon. The values by axis within one grain have the bulk crystal's tunnelling.", "Hydrogen's zero-point motion is large, and its effect on the force constants is left out. In our test, r²SCAN gave LiH 1.5 times its measured conductivity, and NaH 3 times a pressed pellet's.", "Wavevectors q are in the reciprocal axes of the conventional cell.", "The remaining notes are on the crystal's structure and ground state.", "The gap in r²SCAN is typically 20 to 30% too narrow, by our tests."], "caution": "Some of these results are doubtful; see the notes after them.", "values": {"conductivity_W_per_m_K": 4.0, "conductivity_by_axis_W_per_m_K": {"a": 4.5, "b": 4.5, "c": 3.1}, "isotopically_pure_conductivity_W_per_m_K": 4.1, "conductivity_in_100_nm_grains_W_per_m_K": 3.3, "conductivity_by_axis_within_one_100_nm_grain_W_per_m_K": {"a": 3.6, "b": 3.6, "c": 2.7}, "frequency_below_which_heat_is_carried_in_100_nm_grains_cm-1": {"50%": 70, "90%": 156}, "percent_of_heat_by_the_lowest_three_branches_in_100_nm_grains": 76, "lattice_thermal_diffusivity_mm2_per_s": 2.1, "isochoric_heat_capacity_MJ_per_m3_K": 1.88, "heat_carriers": {"median_free_path_nm": 12, "median_speed_km_per_s": 2.2, "median_lifetime_ps": 5.5, "percent_of_heat_capacity_that_carries_half_the_heat": 4.6}, "frequency_below_which_heat_is_carried_cm-1": {"50%": 65, "90%": 148}, "percent_of_heat_by_frequency_cm-1": {"0 to 40": 24, "40 to 60": 21, "60 to 80": 22, "80 to 100": 11, "100 to 120": 3, "120 to 140": 6, "140 to 160": 6, "160 to 180": 2, "180 to 200": 2, "over 200": 3}, "percent_of_heat_by_branch": {"1": 21, "2": 31, "3": 28, "4": 2, "5": 3, "6": 5, "7 to 21": 9}, "modes_that_carry_the_most_heat": [{"branch": 3, "at": "q = (1/11, 0, 0)", "equivalent_wavevectors": 4, "frequency_cm-1": 25, "speed_km_per_s": 4.2, "lifetime_ps": 48, "percent_of_heat": 3.6}, {"branch": 3, "at": "q = (1/11, 1/11, 0)", "equivalent_wavevectors": 4, "frequency_cm-1": 30, "speed_km_per_s": 3.6, "lifetime_ps": 51, "percent_of_heat": 2.4}, {"branch": 2, "at": "q = (1/11, 0, 1/9)", "equivalent_wavevectors": 8, "frequency_cm-1": 21, "speed_km_per_s": 2.6, "lifetime_ps": 46, "percent_of_heat": 2.2}, {"branch": 3, "at": "q = (2/11, 1/11, 1/9)", "equivalent_wavevectors": 16, "frequency_cm-1": 52, "speed_km_per_s": 3.6, "lifetime_ps": 8.8, "percent_of_heat": 1.2}, {"branch": 3, "at": "q = (2/11, 1/11, 0)", "equivalent_wavevectors": 8, "frequency_cm-1": 50, "speed_km_per_s": 3.7, "lifetime_ps": 16, "percent_of_heat": 1.2}, {"branch": 3, "at": "q = (1/11, 0, 1/9)", "equivalent_wavevectors": 8, "frequency_cm-1": 30, "speed_km_per_s": 3.6, "lifetime_ps": 12, "percent_of_heat": 1.1}, {"branch": 1, "at": "q = (1/11, 1/11, 1/9)", "equivalent_wavevectors": 8, "frequency_cm-1": 23, "speed_km_per_s": 2.5, "lifetime_ps": 26, "percent_of_heat": 1.1}, {"branch": 2, "at": "q = (2/11, 1/11, 0)", "equivalent_wavevectors": 8, "frequency_cm-1": 31, "speed_km_per_s": 3.0, "lifetime_ps": 18, "percent_of_heat": 0.9}], "heat_capacity_weighted_anharmonic_linewidth_percent_of_frequency": 5.5, "that_linewidth_without_four_phonon_scattering_percent": 2.8, "cubic_forces_at_classical_thermal_displacements_percent_of_harmonic": 23, "four_phonon_percent_of_heat_carrying_phonons_scattering": 14, "tunnelling_percent_of_conductivity": 6}, "structure": {"cell": {"a": 5.274, "c": 6.511}, "sites": [["Na", "4d", 0, 0.5, 0.25], ["Pd", "2a", 0, 0, 0], ["H", "8h", 0.22, 0.22, 0]], "relaxed_in": "r²SCAN", "starting_structure": "a calculated one from the Materials Project"}, "ground_state": {"method": "r²SCAN", "program": "dft", "energy_above_hull_meV_per_atom": 0, "magnetic_order": "none"}, "notes_on_the_results": {"notes": ["The conductivity would be 50% higher without four-phonon scattering, and 2% lower in the relaxation-time approximation. The rise without four-phonon scattering is more than those collisions' share suggests, partly since it rests on modes with little other scattering, which are sampled coarsely.", "Our own correction for the longest sound waves, which phono3py's mesh samples poorly, gives 6% of the conductivity.", "Tunnelling isn't calculated again for the mean values without four-phonon scattering, with one isotope of each element and in grains, but is held at 0.22 W/(m K).", "By the fitted force constants, the lowest optical mode at Γ is 144 cm⁻¹, moving the atoms mostly perpendicular to c, with 99% of its kinetic energy on Na; and the lowest mode of the waves that double the cell, at q = (1/2, 0, 1/2), is 51 cm⁻¹, moving the atoms mostly perpendicular to c, with 80% of its kinetic energy on Pd and 17% on Na.", "At 300 K its phonons are strongly damped. Heat then also shifts their frequencies, which is left out, and can change the value by a third or more.", "The widths and the four-phonon share may be too high, and the conductivity too low, since the crystal has stiff bonds, with phonons up to 1917 cm⁻¹, and where such bonds swing, as in a molecular ion, this method can overstate four-phonon scattering.", "A separate calculation of its harmonic spectrum, by frozen waves, found no imaginary mode at its own wavevectors."]}, "run_times": {"this_property": ["Drawing of randomly displaced supercells: 1 s on 4 vCPUs (Intel Xeon).", "r²SCAN single point, 98 runs: from 8 s (21 atoms, 24 k-points) to 27 s (35 atoms, 12 k-points) on 4 vCPUs (AMD EPYC), summing to 24 min.", "r²SCAN single point, 4 runs: from 6 s (28 atoms, 32 k-points) to 16 s (35 atoms, 45 k-points) on 16 vCPUs (AMD EPYC), summing to 41 s.", "r²SCAN DFPT permittivity and Born charges with their ground state (7 atoms, 192 k-points, further k-points of its own for the field's response): 13 s on 4 vCPUs (AMD EPYC).", "phono3py and FourPhonon, phonon Boltzmann transport with three-phonon scattering and randomly sampled four-phonon processes, after a fit of force constants to given forces (7 atoms, 2,178 three-phonon q-points): 3.7 min on 16 vCPUs (AMD EPYC).", "Together these used 2.8 vCPU-hours."]}}